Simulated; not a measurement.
{"formula": "CsNaBaBr4", "space_group": "P2_1/m", "property": "orbital make-up of the electronic states", "method": {"name": "r²SCAN+rVV10, with Löwdin's projections of the states", "program": "our DFT code", "known_error": "In our tests on 61 crystals, our DFT code and VASP agreed within 0.05 eV on a centre and 1 point on a share nine times in ten, but another choice of orbitals often changes a share by 10 to 60% of itself, and typically moves a centre by 0.1 eV, or by 0.3 for an early metal's d and 0.7 for a metal's p."}, "notes": ["Our DFT code projects the states on free atoms' orbitals, made orthogonal by Löwdin's method, and our own script averages over energy, so counts and shares are approximate.", "A shell's centre is the mean energy of the middle 80% of its filled states, over all its element's atoms, and its marks are the means around their 10% and 90% points. Its count includes its share of the bonds, so a formally empty shell has one too.", "Energies are from the valence-band top, and states are counted down to −17 eV. A shell may have gaps between its marks, so its centre is a mean and needn't be a level. Weight in a distant band can pull a mark far out, and the centre too.", "The shares of the highest filled and the lowest empty state are means over any states that are degenerate with them. Those within 0.3 eV can differ, since a flatter band nearby can outweigh that state.", "The empty d shell of Ba is projected on for the shares, and not for the counts.", "The empty d shell of Cs isn't projected on, so the other atoms' shares take in part of that weight.", "The d shell of Ba is wide enough to take in part of the neighbours' states, so its weight in the filled states can be too high.", "These states are calculated without spin–orbit coupling, which would split Ba 5p, Br 4p and Cs 5p.", "The remaining notes are on the crystal's structure and ground state.", "The gap of a halide in r²SCAN+rVV10 is typically 25 to 35% too narrow, by our tests."], "caution": "Some of these results are doubtful; see the notes after them.", "structure": {"cell": {"a": 7.723, "b": 7.421, "c": 9.852, "beta": 109.61}, "sites": [["Cs", "2e", 0.2511, 0.25, 0.4432], ["Na", "2e", 0.7305, 0.25, 0.8074], ["Ba", "2e", 0.2702, 0.25, 0.9433], ["Br", "2e", 0.9364, 0.25, 0.6343], ["Br", "2e", 0.9498, 0.25, 0.0889], ["Br", "4f", 0.4738, 0.5116, 0.7802]], "relaxed_in": "r²SCAN+rVV10", "starting_structure": "a calculated one from the Alexandria database"}, "values": {"filled_shells": {"Cs 5p": {"electrons_per_atom": 6.0, "centre_eV": -6.78, "lower_mark_eV": -6.8, "upper_mark_eV": -6.7}, "Ba 5p": {"electrons_per_atom": 6.0, "centre_eV": -11.38, "lower_mark_eV": -11.9, "upper_mark_eV": -11.2}, "Br 4p": {"electrons_per_atom": 5.8, "centre_eV": -1.06, "lower_mark_eV": -1.8, "upper_mark_eV": -0.5}}, "shares_within_0.3_eV_of_the_valence_band_top_percent": {"Br 4p": 97, "Ba 5d": 1, "the rest": 1}, "shares_within_0.3_eV_of_the_conduction_band_bottom_percent": {"Ba 5d": 30, "Br 4p": 3, "the rest": 66}, "shares_of_the_highest_filled_state_percent": {"Br 4p": 97, "Ba 5d": 2, "the rest": 1}, "shares_of_the_lowest_empty_state_percent": {"Ba 5d": 8, "Br 4p": 2, "the rest": 91}}, "ground_state": {"method": "r²SCAN+rVV10", "program": "our DFT code", "energy_above_hull_meV_per_atom": 103, "magnetic_order": "none"}, "notes_on_the_results": {"notes": ["The highest energy at which Cs 5p holds most of the states is −6.71 eV, and the next band begins 4.45 eV above that. The highest energy at which Ba 5p holds most of the states is −11.16 eV, and the next band begins 4.30 eV above that.", "The rest of the states lies in shells that aren't named, such as most elements' outer s, or in no orbital, as between the atoms. At the conduction-band bottom it is so large that the named shells are a poor description. Most metals' empty p shells aren't projected on, so their neighbours' counts and shares take in part of that weight."]}, "run_times": {"this_property": ["Our DFT code, r²SCAN+rVV10 single point with density of states, 2 runs (14 atoms, 48 k-points, 384-point k-mesh for the density of states): 27 to 55 s each on 16 vCPUs.", "Of these, the runs added for the analysis of the shells (methods run: r²SCAN+rVV10) used 7.2 vCPU-minutes.", "Of these, the runs added for the analysis of the band edges (methods run: r²SCAN+rVV10) used 15 vCPU-minutes.", "A calculation may also rest on runs that weren't added for it."]}}